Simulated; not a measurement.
{"formula": "SrIBr", "space_group": "C2/m", "property": "spin–orbit splittings at the band edges", "method": {"name": "r²SCAN with spin–orbit coupling", "program": "dft", "known_error": "In our tests on 11 semiconductors with no atom heavier than tellurium, r²SCAN's split-off energies were typically 5% under the measured ones (in Carrier and Wei, arXiv:cond-mat/0403409), while its gaps are usually too narrow, and its spin splittings have had only one test against measurement (Sakano et al., arXiv:1205.3005)."}, "notes": ["The bands, and so the gap, were made self-consistent with spin–orbit coupling, with no atom moved.", "The crystal has an inversion, which with time reversal keeps every level twofold, so no band's spins are split.", "Coordinates of k are in the reciprocal axes of the conventional cell.", "The remaining notes are on the crystal's structure and ground state.", "The gap of a halide in r²SCAN+rVV10 is typically 25 to 35% too narrow, by our tests.", "With spin–orbit coupling a gap in r²SCAN+rVV10 is usually too narrow, so it needn't be nearer the real one than the gap without."], "caution": "The crystal's structure or ground state is in some doubt; see the notes after the results.", "structure": {"cell": {"a": 15.877, "b": 4.663, "c": 8.015, "beta": 123.41}, "sites": [["Sr", "4i", 0.251, 0, 0.2439], ["I", "4i", 0.1108, 0, 0.4277], ["Br", "4i", 0.3642, 0, 0.0359]], "relaxed_in": "r²SCAN+rVV10", "starting_structure": "a calculated one from the Alexandria database"}, "values": {"r²SCAN_gap_without_the_coupling_eV": 4.57, "r²SCAN_gap_with_the_coupling_eV": 4.36, "valence_top_at": "Γ", "conduction_bottom_at": "zone-boundary point k = (1, 0, 0)", "valence_spin_splitting_meV": 0, "valence_spin_splitting_coefficient_α_eV_Å": 0, "conduction_spin_splitting_meV": 0, "conduction_spin_splitting_coefficient_α_eV_Å": 0}, "measured": ["Measured on SrIBr (Pnma): optical gap 5.7 eV (78 K)."], "ground_state": {"method": "r²SCAN+rVV10", "program": "dft", "energy_above_hull_meV_per_atom": 71, "magnetic_order": "none"}, "notes_on_the_results": {"notes": ["Without the coupling, neither edge is a threefold level that lies clear of the other bands, so no split-off energy is given.", "The remaining notes are on the crystal's structure and ground state.", "The crystal lies 71 meV per atom above another structure of this formula, one from our own calculations in space group Pnma."]}, "run_times": {"this_property": ["r²SCAN single point, 2 runs (6 atoms): 7 s (45 k-points) and 16 s (200 k-points) on 4 vCPUs (Intel Xeon).", "r²SCAN single point with band energies, 2 runs (6 atoms, 45 k-points): 15 s (bands at 45 k-points) and 21 s (bands at 100 k-points) on 4 vCPUs (Intel Xeon).", "r²SCAN+SOC single point with band energies (6 atoms, 45 k-points, with a search for the band edges over many further k-points): 10 s on 16 vCPUs (Intel Xeon).", "Together these used 6.6 vCPU-minutes."]}}